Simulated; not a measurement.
{"formula": "Sr2Zn2Bi3", "space_group": "Cmcm", "property": "optical response and colour of a metal", "method": {"name": "r²SCAN+rVV10", "program": "dft", "known_error": "In our tests on 21 metals, its reflectance near 633 nm missed the measured one by 4 percentage points in the median, but by 19 to 28 in copper, TiN and AuAl₂, and in an earlier test by 38 in VN."}, "notes": ["The spectrum is that of independent particles, without local fields or spin–orbit coupling. The free electrons' damping isn't calculated, but taken as 0.1 eV. The transitions between bands are smeared by 0.1 eV, and their lifetimes, which would smooth peaks and dips, are left out.", "A reflectance is a flat surface's at normal incidence, and the colour is that of its mirror reflection in daylight. They and ε are means over polarisations. The film is free-standing and has that mean ε, and the sunlight is AM1.5G. The sphere is far smaller than the wavelength, and a value for a range is a mean over photon energy.", "The lowest plasmon is taken as the first energy at which ε₁ rises through zero with an ε₂ under 2, or under 5 if that zero is sharp. The strongest peak of energy loss can lie far higher. Over 8 eV ε₁ often grazes zero, so the plasmon can be many eV wide, and another zero could have counted. Its energy hasn't been tested against measurement."], "caution": "The crystal's structure or ground state is in some doubt; see the notes after the results.", "values": {"unscreened_plasma_energy_of_free_electrons_eV": 3.75, "least_unscreened_plasma_energy_over_polarisations_eV": 1.05, "polarisation_of_plasmon_and_onset": "along c", "lowest_plasmon_eV": 11.49, "interband_onset_eV": null, "reflectance_percent": {"450 nm": 52, "550 nm": 50, "633 nm": 50, "650 nm": 50}, "permittivity_at_633_nm": {"ε1": 4.4, "ε2": 20}, "interband_ε2": {"0.5 eV": 14, "0.75 eV": 18, "1 eV": 13, "1.25 eV": 13, "1.5 eV": 17, "2 eV": 19, "3 eV": 17, "5 eV": 6.2}, "colour_CIELAB": {"L*": 76, "a*": 0, "b*": -2, "C*": 2}, "sunlight_absorbed_by_an_opaque_piece_percent": 48, "daylight_through_a_10_nm_film_percent": 23, "width_of_hyperbolic_range_eV": 0.34, "absorption_of_a_small_sphere_in_water_um2_per_um3": {"400 to 700 nm": 13, "700 to 1350 nm": 6.0}, "mean_interband_ε2_from_800_to_2500_nm": 15}, "structure": {"cell": {"a": 5.009, "b": 23.241, "c": 7.046}, "sites": [["Sr", "4c", 0, 0.0218, 0.25], ["Sr", "4c", 0, 0.8387, 0.25], ["Zn", "8f", 0, 0.3033, 0.5616], ["Bi", "4c", 0, 0.2225, 0.25], ["Bi", "8f", 0, 0.4189, 0.018]], "relaxed_in": "r²SCAN+rVV10", "starting_structure": "a calculated one from the Alexandria database"}, "ground_state": {"method": "r²SCAN+rVV10", "program": "dft", "energy_above_hull_meV_per_atom": 88, "magnetic_order": "none"}, "notes_on_the_results": {"notes": ["The free electrons' plasma energy is 3.75 eV (3.9 along a, 1.0 along b and 5.1 along c). The plasmon is given for light polarised along c, where the crystal conducts best. That polarisation's ε₁ first rises through zero at 1.37 eV, but with an ε₂ of 11 that is too damped to count as a plasmon. The lowest zero that is sharp, or has little loss, is the plasmon at 11.49 eV.", "Up to 8 eV, the mean ε₂ of the transitions between bands has local peaks of 20 at 0.7 eV and 23 at 1.8 eV. For light polarised along c, the ε₂ of the transitions between bands is already over 1 at 0.3 eV, the lowest energy that is looked at, so no onset is given. A clear window, in which it stays under 1 just above the plasmon, is looked for only where the plasmon lies under 5 eV.", "At 633 nm, by axis, ε is 7.5 + 15i along a, 0.19 + 29i along b and 5.4 + 16i along c. Depending on the polarisation, it reflects 44% along a, 60% along b and 46% along c, a contrast of 15 points by the unrounded values.", "Between 0.5 and 5 eV, a small sphere of it in water absorbs with its most prominent peak at 1.32 eV, where its cross-section for each volume is 7.6 μm² per μm³ and ε is −2.5 + 10i for the polarisation that absorbs most. By 5 eV that cross-section has risen further, to 87. The sphere's plasmon needs ε₁ near −3.5 and a small ε₂.", "From 0.74 eV to 1.08 eV the crystal is hyperbolic: ε₁ is negative for one polarisation and positive for another, and in both larger in size than ε₂. The loss matters least at 0.88 eV, where ε is −1.5 + 16i along a, 25 + 9.9i along b and −28 + 22i along c. Its lower end is set by the negative ε₁, and just beyond it ε is −38 + 39i along c. Its upper end is set by the negative ε₁, and just beyond it ε is −14 + 14i along c. The next widest such range is from 0.30 to 0.62 eV.", "The remaining notes are on the crystal's structure and ground state.", "Another structure of this formula, one built by analogy with a form of Sr₂Zn₂As₃, in space group C2/m, lies 56 meV per atom below the crystal."]}, "run_times": {"this_property": ["r²SCAN+rVV10 single point with independent-particle optics (14 atoms, 162 k-points, 223 bands, k·p interpolation between the k-points): 67 s on 16 vCPUs (Intel Xeon)."]}}